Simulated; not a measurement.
{"formula": "Sr2ScNi9", "space_group": "R-3m", "property": "magnetic ground state among collinear orders", "method": {"name": "r²SCAN", "program": "dft", "known_error": "On metals of V to Ni other than oxides and halides in our tests, it told rightly whether a magnet has a net moment or is an antiferromagnet in 82 of 96, made strong magnets' net moments 14% too large on average, and gave moments to 13 of 22 that have no magnetic order. Its competing phases and elements may have used any of our builds. Put on one zero, their energies agreed within 0.13 meV per atom in nine of ten, but about one magnetic run in fifty ended in another state."}, "notes": ["The moments are spins alone, and a site's is that within a sphere whose radius is about 0.4 of its atom's shortest bond.", "A label such as Ni1 counts that element's sites, in the structure's order.", "Moments that are too large can reverse the polarisation's sign, as they do in iron.", "In our tests r²SCAN made most magnetic metals' net moments too large, a few by over half. A weak moment can be several times too large, and even a large one may not be real."], "caution": "Some of these results are doubtful; see the notes after them.", "structure": {"cell": {"a": 4.908, "c": 25.012}, "sites": [["Sr", "6c", 0, 0, 0.1392], ["Sc", "3a", 0, 0, 0], ["Ni", "3b", 0, 0, 0.5], ["Ni", "6c", 0, 0, 0.3325], ["Ni", "18h", 0.1653, 0.8347, 0.4094]], "relaxed_in": "r²SCAN", "starting_structure": "a calculated one from the Alexandria database"}, "values": {"magnetic_order": "ferromagnetic", "kind_of_order_is_decided_in_this_method": false, "net_moment_μB_per_formula_unit": 2.62, "magnetisation_T": 0.18, "site_moments_μB": {"Sr": -0.04, "Sc": -0.13, "Ni1": 0.13, "Ni2": 0.44, "Ni3": 0.41}, "spin_polarisation_at_fermi_level_percent": -46, "list_of_orders": [{"order": "parallel spins", "energy_meV_per_magnetic_atom": 0}, {"order": "spins opposed in none of the Ni2–Ni2 pairs at 2.83 Å, none of the Ni3–Ni3 pairs at 3.80 Å, all at 4.75 Å and all at 5.33 Å", "energy_meV_per_magnetic_atom": 1.8}, {"order": "spins opposed in all of the Ni3–Ni3 pairs at 3.80 Å, none at 4.75 Å and none at 5.33 Å (0.3 μB on only 7/9 of the Ni)", "energy_meV_per_magnetic_atom": 21}]}, "ground_state": {"method": "r²SCAN", "program": "dft", "energy_above_hull_meV_per_atom": 107}, "notes_on_the_results": {"notes": ["By their coarse meshes of k-points, the list's energies can be several meV off.", "The polarisation is averaged over about 0.1 eV, and is negative since it favours the minority spin.", "The magnetic order is undecided, since the lowest states are too close to rank with confidence. One of them has opposed spins and no net moment, and the values are for another.", "This is the lowest state found from 35 collinear starts. The list's distances and energies, per magnetic atom, are from rougher runs with fewer k-points, on the structure relaxed from parallel spins. With the full k-points, and relaxed only where that promised a gain, the best other state lies 1.1 meV per magnetic atom higher. The list leaves out further states, from +22 up. The atoms that count as magnetic here are 8/9 of the Ni."]}}